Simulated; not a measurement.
{"formula": "BaPtBiSb", "space_group": "Cmcm", "property": "Bader charges", "method": {"name": "r²SCAN+rVV10, with Bader's analysis of the density", "program": "our DFT code", "known_error": "In our tests on over 100 crystals, our DFT code's and VASP's mean charges of an element differed by 0.01 e in the median, and by about 0.3 e at most, in perchlorates, where our DFT code's match a calculation with all the electrons."}, "notes": ["A Bader charge is not an oxidation state: in a salt it's usually smaller, and in an alloy it also counts how the atoms share the space.", "Our own script averages the atoms' charges, and gives any maximum of the density on a bond between two like atoms of a non-metal or metalloid to those atoms.", "Electrons between the atoms, as in an electride, count as an atom's unless the density has a maximum there.", "The values leave out spin–orbit coupling."], "structure": {"cell": {"a": 4.902, "b": 18.81, "c": 5.057}, "sites": [["Ba", "4c", 0, 0.1095, 0.25], ["Pt", "4c", 0, 0.3056, 0.25], ["Bi", "4c", 0, 0.4537, 0.25], ["Sb", "4c", 0, 0.7474, 0.25]], "relaxed_in": "r²SCAN+rVV10", "starting_structure": "a calculated one from the Open Quantum Materials Database"}, "values": {"mean_charges_e": {"Ba": 1.29, "Pt": -1.04, "Bi": -0.53, "Sb": 0.27}, "mean_basin_volumes_Å3": {"Ba": 28.1, "Pt": 25.8, "Bi": 38.5, "Sb": 24.2}}, "ground_state": {"method": "r²SCAN+rVV10", "program": "our DFT code", "energy_above_hull_meV_per_atom": 0, "magnetic_order": "none"}, "run_times": {"this_property": ["Our DFT code, r²SCAN+rVV10 single point with Bader charges (8 atoms, 400 k-points): 11 s on 16 vCPUs (AMD EPYC)."]}}